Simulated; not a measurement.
{"formula": "IrCuZn2", "space_group": "I4/mmm", "property": "optical response and colour of a metal", "method": {"name": "r²SCAN", "program": "dft", "known_error": "In our tests on 21 metals, its reflectance near 633 nm missed the measured one by 4 percentage points in the median, but by 19 to 28 in copper, TiN and AuAl₂, and in an earlier test by 38 in VN."}, "notes": ["The spectrum is that of independent particles, without local fields or spin–orbit coupling. The free electrons' damping isn't calculated, but taken as 0.1 eV. The transitions between bands are smeared by 0.1 eV, and their lifetimes, which would smooth peaks and dips, are left out.", "A reflectance is a flat surface's at normal incidence, and the colour is that of its mirror reflection in daylight. They and ε are means over polarisations. The film is free-standing and has that mean ε, and the sunlight is AM1.5G. The sphere is far smaller than the wavelength, and a value for a range is a mean over photon energy.", "r²SCAN puts the filled d bands of Cu too high, so any transitions from them begin too low, in a true metal by some tenths of an eV.", "The lowest plasmon is taken as the first energy at which ε₁ rises through zero with an ε₂ under 2, or under 5 if that zero is sharp. The strongest peak of energy loss can lie far higher. Over 8 eV ε₁ often grazes zero, so the plasmon can be many eV wide, and another zero could have counted. Its energy hasn't been tested against measurement."], "values": {"unscreened_plasma_energy_of_free_electrons_eV": 6.54, "least_unscreened_plasma_energy_over_polarisations_eV": 5.57, "polarisation_of_plasmon_and_onset": "along c", "lowest_plasmon_eV": 15.95, "interband_onset_eV": null, "reflectance_percent": {"450 nm": 54, "550 nm": 61, "633 nm": 65, "650 nm": 65}, "permittivity_at_633_nm": {"ε1": -10, "ε2": 20}, "interband_ε2": {"0.5 eV": 26, "0.75 eV": 26, "1 eV": 24, "1.25 eV": 23, "1.5 eV": 24, "2 eV": 18, "3 eV": 9.3, "5 eV": 8.0}, "plasmonic_quality_−ε1/ε2_at_633_nm": 0.5, "colour_CIELAB": {"L*": 83, "a*": 0, "b*": 7, "C*": 7}, "sunlight_absorbed_by_an_opaque_piece_percent": 35, "daylight_through_a_10_nm_film_percent": 26, "width_of_hyperbolic_range_eV": 0.0, "absorption_of_a_small_sphere_in_water_um2_per_um3": {"400 to 700 nm": 20, "700 to 1350 nm": 4.7}, "mean_interband_ε2_from_800_to_2500_nm": 25}, "structure": {"cell": {"a": 3.884, "c": 6.941}, "sites": [["Ir", "2a", 0, 0, 0], ["Cu", "2b", 0, 0, 0.5], ["Zn", "4d", 0, 0.5, 0.25]], "relaxed_in": "r²SCAN", "starting_structure": "a calculated one from the Alexandria database"}, "ground_state": {"method": "r²SCAN", "program": "dft", "energy_above_hull_meV_per_atom": 22, "magnetic_order": "none"}, "notes_on_the_results": {"notes": ["The free electrons' plasma energy is 6.54 eV (5.6 across c and 8.1 along c). The plasmon is given for light polarised along c, where the crystal conducts best. That polarisation's ε₁ first rises through zero at 4.14 eV, but with an ε₂ of 6.6 that is too damped to count as a plasmon. The lowest zero that is sharp, or has little loss, is the plasmon at 15.95 eV.", "Up to 8 eV, the mean ε₂ of the transitions between bands has a local peak of 26 at 0.6 eV. For light polarised along c, the ε₂ of the transitions between bands is already over 1 at 0.3 eV, the lowest energy that is looked at, so no onset is given. A clear window, in which it stays under 1 just above the plasmon, is looked for only where the plasmon lies under 5 eV.", "At 633 nm, depending on the polarisation, it reflects 64% across c and 68% along c, a contrast of 4 points.", "The absorption of a small sphere of it in water has no strong, clear peak between 0.5 and 5 eV, but rises to 52 μm² per μm³ by 5 eV. The sphere's plasmon needs ε₁ near −3.5 and a small ε₂.", "From 5.84 eV to 7.18 eV, ε₁ is negative for one polarisation and positive for another, and that is the widest of several such stretches. But to count as hyperbolic it has to be larger in size than ε₂ in both, and no such range is 0.05 eV wide. Within that stretch it comes nearest at 6.40 eV, where ε is 0.88 + 5.6i across c and −0.77 + 5.2i along c.", "The remaining notes are on the crystal's structure and ground state.", "The crystal lies 22 meV per atom above another structure of this formula, one from Alexandria in space group P4/mmm."]}, "run_times": {"this_property": ["r²SCAN single point with independent-particle optics (4 atoms, 1,152 k-points, 288-point k-mesh for the optics, 55 bands, k·p interpolation between the k-points): 14 s on 4 vCPUs (AMD EPYC)."]}}